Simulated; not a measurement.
{"formula": "Bi6TiO8(PO4)2", "space_group": "C2", "property": "electric field gradients and quadrupole couplings", "method": {"name": "r²SCAN", "program": "dft", "known_error": "In our tests on 74 crystals, 83 quadrupole couplings of various elements lay typically 10% from the measured ones, and within 25% four times in five, though small ones can be far off."}, "notes": ["The gradients are for atoms at rest. Vzz is the tensor's principal value of largest size. A coupling is the size of eQVzz/h, for the isotope's tabulated quadrupole moment Q (Stone, IAEA, INDC(NDS)-0833, 2021, and for Bi arXiv:2503.19488). A site's number counts its element's sites in the structure's order. The gradients are calculated with harder PAW data than usual, which can change the gradients at elements other than Bi by about a tenth.", "Spin–orbit coupling is left out, which can move the gradients at and beside Bi. In our tests it moved some heavy elements' by next to nothing, and Bi's in Bi₂Se₃ by over half."], "caution": "Some of these results are doubtful; see the notes after them.", "structure": {"cell": {"a": 15.32, "b": 5.401, "c": 11.311, "beta": 132.47}, "sites": [["Bi", "4c", 0.0108, 0, 0.6779], ["Bi", "4c", 0.161, 0.4523, 0.9857], ["Bi", "4c", 0.1615, 0.4982, 0.6524], ["Ti", "2a", 0, 0.0185, 0], ["P", "4c", 0.1421, 0.5344, 0.2712], ["O", "2b", 0, 0.254, 0.5], ["O", "2b", 0, 0.7428, 0.5], ["O", "4c", 0.0671, 0.5187, 0.3156], ["O", "4c", 0.0878, 0.0715, 0.9439], ["O", "4c", 0.1017, 0.7726, 0.1633], ["O", "4c", 0.1143, 0.3101, 0.1638], ["O", "4c", 0.1681, 0.2652, 0.8178], ["O", "4c", 0.1725, 0.7612, 0.8224], ["O", "4c", 0.2253, 0.0567, 0.5912]], "relaxed_in": "r²SCAN", "starting_structure": "a calculated one from the Materials Project"}, "values": {"sites": {"Bi1": {"Vzz_1e21_V_per_m2": -23.4, "asymmetry": 0.45, "Vzz_axis": "at 37° to its shortest bond (to O)", "isotope": "209Bi", "quadrupole_coupling_size_MHz": 239, "highest_NQR_line_MHz": 39.1}, "Bi2": {"Vzz_1e21_V_per_m2": -42.6, "asymmetry": 0.32, "Vzz_axis": "at 48° to its shortest bond (to O)", "isotope": "209Bi", "quadrupole_coupling_size_MHz": 434, "highest_NQR_line_MHz": 71.8}, "Bi3": {"Vzz_1e21_V_per_m2": -34.8, "asymmetry": 0.34, "Vzz_axis": "at 45° to its shortest bond (to O)", "isotope": "209Bi", "quadrupole_coupling_size_MHz": 355, "highest_NQR_line_MHz": 58.7}, "Ti": {"Vzz_1e21_V_per_m2": -12.2, "asymmetry": 0.12, "isotope": "49Ti", "quadrupole_coupling_size_MHz": 72.8, "highest_NQR_line_MHz": 15.6}, "P": {"Vzz_1e21_V_per_m2": -3.96, "asymmetry": 0.9}, "O1": {"Vzz_1e21_V_per_m2": 1.82, "asymmetry": 0.34, "isotope": "17O", "quadrupole_coupling_size_MHz": 1.13, "highest_NQR_line_MHz": 0.33}, "O2": {"Vzz_1e21_V_per_m2": 1.73, "asymmetry": 0.17, "isotope": "17O", "quadrupole_coupling_size_MHz": 1.07, "highest_NQR_line_MHz": 0.32}, "O3": {"Vzz_1e21_V_per_m2": 7.54, "asymmetry": 0.06, "isotope": "17O", "quadrupole_coupling_size_MHz": 4.67, "highest_NQR_line_MHz": 1.4}, "O4": {"Vzz_1e21_V_per_m2": 2.41, "asymmetry": 0.53, "isotope": "17O", "quadrupole_coupling_size_MHz": 1.49, "highest_NQR_line_MHz": 0.427}, "O5": {"Vzz_1e21_V_per_m2": 9.18, "asymmetry": 0.1, "isotope": "17O", "quadrupole_coupling_size_MHz": 5.68, "highest_NQR_line_MHz": 1.7}, "O6": {"Vzz_1e21_V_per_m2": 8.87, "asymmetry": 0.1, "isotope": "17O", "quadrupole_coupling_size_MHz": 5.49, "highest_NQR_line_MHz": 1.64}, "O7": {"Vzz_1e21_V_per_m2": -3.89, "asymmetry": 0.9, "isotope": "17O", "quadrupole_coupling_size_MHz": 2.41, "highest_NQR_line_MHz": 0.648}, "O8": {"Vzz_1e21_V_per_m2": -4.43, "asymmetry": 0.68, "isotope": "17O", "quadrupole_coupling_size_MHz": 2.74, "highest_NQR_line_MHz": 0.766}, "O9": {"Vzz_1e21_V_per_m2": 8.08, "asymmetry": 0.19, "isotope": "17O", "quadrupole_coupling_size_MHz": 5.0, "highest_NQR_line_MHz": 1.49}}}, "ground_state": {"method": "r²SCAN", "program": "dft", "energy_above_hull_meV_per_atom": 0, "magnetic_order": "none"}, "notes_on_the_results": {"notes": ["By Löwdin's projections, Bi1's p orbital along the axis of Vzz holds 0.57 electrons, and the two across it 0.50 each on average; Bi2's p orbital along the axis of Vzz holds 0.62 electrons, and the two across it 0.50 each on average; Bi3's p orbital along the axis of Vzz holds 0.62 electrons, and the two across it 0.50 each on average. These counts move charge from anions to cations, so they compare only between sites with like neighbours, and to about 0.03 electron. In our tests an imbalance of under 0.2 electron followed the gradient poorly.", "Where the asymmetry is near 1, Vzz's sign and axis say little.", "The remaining notes are on the crystal's structure and ground state.", "Without spin–orbit coupling, a wide gap in r²SCAN of an oxide of Bi is typically within about 10% of the measured edge of absorption."]}, "run_times": {"this_property": ["r²SCAN single point with electric field gradients (25 atoms, 144 k-points, 800 eV cutoff): 48 s on 16 vCPUs (AMD EPYC).", "r²SCAN single point (25 atoms, 144 k-points): 27 s on 16 vCPUs (AMD EPYC).", "Together these used 20 vCPU-minutes."]}}